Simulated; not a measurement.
{"formula": "CsBr2F7", "space_group": "P2_1/c", "property": "orbital make-up of the electronic states", "method": {"name": "r²SCAN, with Löwdin's projections of the states", "program": "our DFT code", "known_error": "In our tests on 61 crystals, our DFT code and VASP agreed within 0.05 eV on a centre and 1 point on a share nine times in ten, but another choice of orbitals often changes a share by 10 to 60% of itself, and typically moves a centre by 0.1 eV, or by 0.3 for an early metal's d and 0.7 for a metal's p."}, "notes": ["Our DFT code projects the states on free atoms' orbitals, made orthogonal by Löwdin's method, and our own script averages over energy, so counts and shares are approximate.", "A shell's centre is the mean energy of the middle 80% of its filled states, over all its element's atoms, and its marks are the means around their 10% and 90% points. Its count includes its share of the bonds, so a formally empty shell has one too.", "What a shell has below the lowest energy that is counted, as in the 2s bands of N, O and F, is left out, so its count can be short.", "Energies are from the valence-band top, and states are counted down to −12 eV, or −17 for Cs 5p. A shell may have gaps between its marks, so its centre is a mean and needn't be a level. Weight in a distant band can pull a mark far out, and the centre too.", "The shares of the highest filled and the lowest empty state are means over any states that are degenerate with them. Those within 0.3 eV can differ, since a flatter band nearby can outweigh that state.", "The rest of the states lies in shells that aren't named, such as most elements' outer s, or in no orbital, as between the atoms. Most metals' empty p shells aren't projected on, so their neighbours' counts and shares take in part of that weight.", "The empty d shell of Cs isn't projected on, so the other atoms' shares take in part of that weight.", "These states are calculated without spin–orbit coupling, which would split Br 4p and Cs 5p.", "The remaining notes are on the crystal's structure and ground state.", "The gap of a halide in r²SCAN is typically 25 to 35% too narrow, by our tests."], "structure": {"cell": {"a": 7.693, "b": 8.097, "c": 14.321, "beta": 122.62}, "sites": [["Cs", "4e", 0.1231, 0.084, 0.1911], ["Br", "4e", 0.2392, 0.5765, 0.1207], ["Br", "4e", 0.4819, 0.2211, 0.0192], ["F", "4e", 0.0506, 0.5266, 0.1546], ["F", "4e", 0.083, 0.7329, 0.5431], ["F", "4e", 0.2363, 0.1547, 0.8889], ["F", "4e", 0.2703, 0.7219, 0.8471], ["F", "4e", 0.3881, 0.1118, 0.6987], ["F", "4e", 0.4187, 0.0848, 0.0958], ["F", "4e", 0.4648, 0.6167, 0.0807]], "relaxed_in": "r²SCAN", "starting_structure": "a calculated one from the Materials Project"}, "values": {"filled_shells": {"Cs 5p": {"electrons_per_atom": 6.0, "centre_eV": -5.14, "lower_mark_eV": -5.5, "upper_mark_eV": -3.9}, "Br 4p": {"electrons_per_atom": 3.3, "centre_eV": -3.91, "lower_mark_eV": -6.9, "upper_mark_eV": -0.1}, "F 2p": {"electrons_per_atom": 5.4, "centre_eV": -3.09, "lower_mark_eV": -6.1, "upper_mark_eV": -1.5}}, "shares_within_0.3_eV_of_the_valence_band_top_percent": {"Br 4p": 54, "F 2p": 45, "the rest": 1}, "shares_within_0.3_eV_of_the_conduction_band_bottom_percent": {"Br 4p": 58, "F 2p": 34, "the rest": 9}, "shares_of_the_highest_filled_state_percent": {"Br 4p": 51, "F 2p": 48, "the rest": 1}, "shares_of_the_lowest_empty_state_percent": {"Br 4p": 59, "F 2p": 32, "the rest": 9}}, "ground_state": {"method": "r²SCAN", "program": "our DFT code", "energy_above_hull_meV_per_atom": 0, "magnetic_order": "none"}, "notes_on_the_results": {"notes": ["The highest energy at which Cs 5p holds most of the states is −5.01 eV, with no empty range between that and the next filled states."]}, "run_times": {"this_property": ["Our DFT code, r²SCAN single point with density of states (40 atoms, 36 k-points, 280-point k-mesh for the density of states): 1.8 min on 16 vCPUs (AMD EPYC)."]}}